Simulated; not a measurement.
{"formula": "ScNbRh6", "space_group": "P-6m2", "property": "Bader charges", "method": {"name": "r²SCAN, with Bader's analysis of the density", "program": "our DFT code", "known_error": "In our tests on over 100 crystals, our DFT code's and VASP's mean charges of an element differed by 0.01 e in the median, and by about 0.3 e at most, in perchlorates, where our DFT code's match a calculation with all the electrons."}, "notes": ["A Bader charge is not an oxidation state: in a salt it's usually smaller, and in an alloy it also counts how the atoms share the space.", "Our own script averages the atoms' charges, and gives any maximum of the density on a bond between two like atoms of a non-metal or metalloid to those atoms.", "Electrons between the atoms, as in an electride, count as an atom's unless the density has a maximum there."], "structure": {"cell": {"a": 5.546, "c": 4.401}, "sites": [["Sc", "1a", 0, 0, 0], ["Nb", "1d", "1/3", "2/3", 0.5], ["Rh", "3j", 0.5014, 0.4986, 0], ["Rh", "3k", 0.83, 0.17, 0.5]], "relaxed_in": "r²SCAN", "starting_structure": "a calculated one from the Alexandria database"}, "values": {"mean_charges_e": {"Sc": 1.61, "Nb": 1.47, "Rh": -0.51}, "mean_basin_volumes_Å3": {"Sc": 9.2, "Nb": 12.2, "Rh": 16.0}}, "ground_state": {"method": "r²SCAN", "program": "our DFT code", "energy_above_hull_meV_per_atom": 30, "magnetic_order": "none"}, "notes_on_the_results": {"notes": ["The remaining notes are on the crystal's structure and ground state.", "The crystal lies 30 meV per atom above another structure of this formula, one built by analogy with a form of ScRh₆Ir, in space group Fm-3m."]}, "run_times": {"this_property": ["Our DFT code, r²SCAN single point with Bader charges (8 atoms, 891 k-points): 32 s on 4 vCPUs (Intel Xeon)."]}}